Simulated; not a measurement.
{"material": "amorphous Zn₆₄In₂₂Zr₁₄ oxide", "family": "amorphous oxide semiconductors", "design": {"base": "Zn", "second": "Zr", "second_percent": 14, "third": "In", "third_percent": 22, "fourth": null, "fourth_percent": 0}, "nominal_atomic_percent": {"In": 9.78, "O": 55.56, "Zn": 28.44, "Zr": 6.22}, "method": "The learned potential PET-MAD-S 1.6 cooled 6 melts of about 101 atoms (starting temperature 2800 to 3100 K) at 65 to 200 K/ps, with its pressure corrected to DFT's, to 45% of their starting temperature, and then to 300 K in a few ps. r²SCAN+rVV10 then relaxed each glass's atoms and volume at 0 K. Springs kept the hot anions from pairing. So fast a quench leaves more disorder than a real glass has, and the composition may really crystallise or unmix. VASP then calculated the cells in r²SCAN+rVV10 at one k-point, without spin. A cell counts as relaxed if no force is over 0.15 eV/Å. A learned potential proposes how the ions follow a strain or a field, and directions in which it slides are pinned. That can leave one cell's modulus a fifth too high. The moduli are Voigt's averages, an upper bound. Neighbours are counted within 1.32 times the cation's usual distance to its three nearest anions, and their means are over the cations. The mean bond length averages each kind of bond's median. The formation energy is from the elements' crystals and molecules, whose runs had their own cutoff and k-meshes, with no correction. The electrons' responses are plain r²SCAN's. ε∞ is from our DFT code, by perturbation theory on a 3×3×3 mesh, with the cells as VASP had relaxed them. The ions' part of κ is VASP's, with Born charges from a finite field at one k-point. The spectrum is VASP's, of independent electrons on a 3×3×3 mesh, with the empty bands raised by HSE06's shift. Tauc's line is fitted where α is 30,000 to 200,000 per cm, and no gap is given where it ends well below the cells' lowest transitions. The index is at 633 nm, from our DFT code's ε∞, with that spectrum's dispersion.", "check_against_measurements": {"summary": "Against measurements on dense films and bulk glasses of oxides and oxynitrides, this method's mean error, and its root-mean-square error in a change, were: density 1% low and 5% (45 cases); Young's modulus 18% low and 21% (29 cases); index 1% high and 3% (34 cases); dielectric constant κ 3% low and 37% (76 cases); Tauc gap 13% low and 23% (31 cases, and 1 with no value). Over amorphous materials of all sorts, they were 1% high and 2% for 50 bond lengths, and 1% high and 13% for 53 coordination numbers. No formation energy or thermal conductivity was compared. Those cases had ε∞ from VASP's finite field at one k-point, so the index and κ with our DFT code's ε∞ haven't been compared with measurements.", "properties": {"density": {"bar": "met", "least_change_taken_as_resolved": "12%"}, "Young's modulus": {"bar": "missed, with an error in a change of 21% (23% among films), against a bar of 11% and 64% for predicting no change", "least_change_taken_as_resolved": "26%"}, "refractive index": {"bar": "missed, with an error in a change of 4.1% among films, against a bar of 3.5% and 19% for predicting no change", "least_change_taken_as_resolved": "7%"}, "dielectric constant κ": {"bar": "missed, with an error in a change of 37% (45% among films), against a bar of 15% and 90% for predicting no change", "least_change_taken_as_resolved": "57%"}, "mean bond length": {"bar": "missed, with an error in a change of 2.7% among films, against a bar of 2% and 22% for predicting no change", "least_change_taken_as_resolved": "4%"}, "mean coordination number": {"bar": "missed, with an error in a change of 13% (15% among films), against a bar of 10% and 69% for predicting no change", "least_change_taken_as_resolved": "17%"}}}, "density_g_per_cm3": {"mean": 5.937, "standard_error": 0.051, "cells": 6}, "youngs_modulus_gpa": {"mean": 104.117, "standard_error": 2.595, "cells": 6}, "refractive_index": {"mean": 2.139, "standard_error": 0.007, "cells": 4}, "static_dielectric_constant": {"mean": 16.262, "standard_error": 0.744, "cells": 4}, "mean_coordination": {"mean": 4.822, "standard_error": 0.045, "cells": 6}, "mean_bond_length_angstrom": {"mean": 2.058, "standard_error": 0.002, "cells": 6}, "formation_energy_ev_per_atom": {"mean": -1.971, "standard_error": 0.013, "cells": 6}, "reuss_lower_bound_on_youngs_modulus_gpa": 97.39, "neighbours": {"In": {"O": {"number": 5.533, "median_distance_angstrom": 2.155}}, "O": {"In": {"number": 0.988, "median_distance_angstrom": 2.155}, "Zn": {"number": 2.205, "median_distance_angstrom": 1.997}, "Zr": {"number": 0.667, "median_distance_angstrom": 2.116}}, "Zn": {"O": {"number": 4.308, "median_distance_angstrom": 1.997}}, "Zr": {"O": {"number": 6.054, "median_distance_angstrom": 2.116}}}, "notes_on_the_results": {"remarks": ["2 of the 6 melts showed Bragg peaks at first, and ended amorphous only when cooled again, faster.", "HSE06's highest filled and lowest empty levels at Γ, which may be a defect's, lie 2.85, 2.60, 2.55, 2.81 eV apart in the cells. It puts the six levels on each side of the gap 1.21 eV further apart, on average, than r²SCAN does.", "No Tauc gap is given, since the fitted line ends below the cells' lowest transitions.", "The cells' own indices are 2.139, 2.137, 2.123, 2.157, and those cells' mean density is 5.936 g/cm³."]}, "run_times": ["melt and quench on the learned potential PET-MAD-S 1.6, 6 runs (99 to 104 atoms): 2,158 to 5,871 s each on 16 vCPUs (AMD EPYC, Intel Xeon).", "r²SCAN response to a field in our DFT code, 4 runs (99 to 104 atoms): 26 to 29 s each on one H100."]}